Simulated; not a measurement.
{"material": "amorphous SiO₂/largely crystalline HfO₂ with an oxide layer of 50% Ce and 50% Te", "family": "dipole layers between amorphous silica and largely crystalline hafnia", "design": {"dopant": "Ce", "codopant": "Te", "share": 50}, "added_cations_1e14_per_cm2": {"Ce": 3.63, "Te": 3.63}, "method": "Learned potentials made this structure. NEP89 quenched the two films, and PET-MAD relaxed them, and then, with every mass set to 25 u, melted the middle of the stack at 5000 K, held it at 3200 K for 4.5 ps, cooled it to 1400 K in 9 ps and then to 100 K, and relaxed it. r²SCAN at 500 eV (PAW, Γ point, dipole correction) then relaxed it for up to 12 steps, towards 0.12 eV/Å. Atoms tagged 0 stayed where the potentials put them, and those tagged 2 moved as one body. The undoped stacks' and crystalline oxides' values were calculated beforehand in the DFT code, with the same PAW files. A threshold shift is the vacuum step of a blank, which is the same stack with a layer of HfO₂, less this stack's.", "check_against_measurements": "This method missed its check: for six elements, differences between mean shifts were 0.32 V off, where 0.25 was allowed and predicting no change gives 0.44. That supports a large change's direction, and not its size. The other quantities are unchecked. No measured shift was compared for Ce. No measured shift was compared for Te.", "limits": "There is no silicon channel, gate metal or fixed charge, and the layer was put at the interface by hand. The potentials have no explicit long-range electrostatics. PET-MAD's energies favour large dipoles more than r²SCAN's do, so it probably exaggerates differences between layers. The slab's free faces can set its gap. The melt's height is fixed by an assumed volume for each oxide, which the added thickness mostly repeats.", "note": "This is one small glass. Its step scatters from glass to glass by 0.6 to 1.2 V, depending on the layer, so only the mean of many is a prediction. A state's shares are as the DFT code divides it among the atoms, and another division would give other shares.", "zero_of_the_shifts": "The blank only adds HfO₂ to HfO₂, which should shift nothing, yet its vacuum step lies 0.26 ± 0.05 V from that of the stack with no layer, for an unknown cause. So the zero of these shifts is unsure by about that much, and those from the blank were mostly more negative than the measured ones.", "threshold_shift_of_all_cells_V": {"mean": -0.607, "standard_error": 0.07, "cells": 121, "mean_from_the_stack_with_no_layer": -0.352}, "r2SCAN": {"vacuum_step_hafnia_less_silica_eV": -0.978, "slab_gap_eV": 1.068, "highest_filled_state_shares": {"Si": 0.0, "O": 0.94, "Hf": 0.04, "Te": 0.0, "Ce": 0.02}, "lowest_empty_state_shares": {"Si": 0.0, "O": 0.04, "Hf": 0.0, "Te": 0.0, "Ce": 0.95}, "threshold_shift_V": -0.627, "largest_force_left_eV_per_angstrom": 0.067, "dopants": {"Ce": {"effective_coordination_number": 5.74, "oxygen_bond_angstrom": 2.285, "share_of_its_oxygens_on_Si": 0.37, "share_of_its_oxygens_on_Hf": 0.63}, "Te": {"effective_coordination_number": 3.33, "oxygen_bond_angstrom": 1.931, "share_of_its_oxygens_on_Si": 0.31, "share_of_its_oxygens_on_Hf": 0.31}}, "Si_O_Si_bridges": 40, "oxygens_on_one_Si": 16, "O_O_bonds": 0}, "structure_from_the_learned_potentials": {"cell_angstrom": [10.5, 10.5, 30.0], "elements": "Si Si O O Si O O Si O Si Si Si O O O O Si Si O O O O Si O O O O O Si O Si O O O O O Si O Si O Si O O O O O O O O O Si O Si Si Si Si O Si O O O O O Si Si O O O O O O Si O Hf O Hf O O O O O O O O O Hf O Hf Hf O O O O O O Hf Hf O Hf Hf O O O O O O Hf Hf O Hf Hf Hf O O Hf O Hf O O Hf O Hf O O Hf Hf O Hf O O O O O O Hf O O O O Hf O Hf O O Te O O O Ce Ce O Te O O O Te Ce O Te O O O O O O O Ce O", "tags": "011000010001101000101101010110100101011010111000000101110001111011010101222121111121211212211212111121122221112122212222222212112221112211221111111111111111111111111111", "positions_angstrom": [[4.136, 7.156, 6.41], [7.881, 0.376, 11.612], [0.296, 10.127, 16.68], [8.192, 3.64, 8.728], [0.783, 10.255, 6.062], [3.46, 0.611, 9.094], [5.888, 6.121, 8.628], [4.034, 7.243, 12.089], [10.328, 5.417, 8.007], [1.398, 2.364, 6.555], [1.23, 7.497, 5.981], [6.646, 0.871, 19.174], [8.246, 9.565, 10.729], [1.045, 3.868, 6.131], [2.674, 2.772, 10.128], [9.166, 0.664, 8.927], [3.33, 0.616, 7.486], [4.938, 7.411, 9.025], [7.979, 4.223, 11.308], [4.761, 0.127, 6.947], [3.01, 0.883, 14.615], [10.268, 2.738, 13.716], [5.347, 4.935, 7.606], [3.184, 0.876, 11.864], [4.253, 4.158, 8.515], [5.077, 5.632, 19.151], [7.31, 9.97, 7.163], [1.073, 6.366, 10.074], [8.99, 8.142, 10.835], [4.71, 5.647, 6.29], [8.351, 3.07, 10.255], [0.608, 2.029, 7.936], [0.932, 1.259, 5.426], [1.094, 0.684, 10.18], [3.703, 7.352, 7.968], [3.145, 5.109, 10.773], [5.804, 9.42, 7.231], [4.957, 2.156, 13.535], [8.984, 1.761, 13.774], [8.168, 1.87, 6.781], [10.486, 1.519, 9.342], [9.794, 10.191, 6.658], [6.752, 10.404, 12.725], [4.999, 6.111, 12.78], [2.445, 6.965, 12.279], [0.265, 6.257, 5.537], [1.03, 7.616, 7.61], [5.348, 8.243, 6.163], [2.071, 10.156, 7.08], [5.714, 8.797, 8.735], [7.937, 3.423, 7.154], [9.946, 2.695, 10.31], [8.584, 0.428, 7.405], [2.63, 1.18, 10.359], [3.862, 3.866, 10.055], [1.819, 5.789, 11.355], [6.418, 3.913, 6.978], [10.377, 4.962, 6.444], [2.784, 7.264, 5.553], [4.438, 7.458, 10.535], [10.157, 7.96, 11.959], [5.16, 3.52, 10.926], [5.293, 1.772, 19.172], [0.256, 6.779, 8.775], [3.415, 1.716, 13.242], [7.893, 7.165, 11.673], [2.973, 2.084, 6.857], [9.478, 7.638, 9.367], [0.846, 8.879, 5.21], [0.877, 4.808, 12.264], [8.918, 4.305, 6.2], [1.008, 3.747, 13.502], [3.661, 0.342, 24.725], [10.281, 7.34, 23.262], [6.147, 2.091, 22.962], [8.888, 5.767, 20.494], [6.145, 5.59, 22.969], [8.935, 3.731, 16.449], [2.587, 7.009, 17.009], [10.094, 3.865, 21.152], [6.589, 10.064, 18.182], [7.764, 1.96, 18.645], [0.896, 9.088, 22.97], [8.429, 0.843, 15.009], [0.894, 5.591, 22.975], [5.008, 9.544, 17.125], [10.303, 7.393, 17.289], [2.368, 2.091, 24.354], [6.004, 7.422, 19.407], [8.91, 3.839, 24.73], [8.87, 2.096, 22.766], [2.601, 5.158, 18.762], [10.009, 0.402, 21.101], [3.623, 2.097, 22.77], [10.313, 2.318, 19.14], [10.281, 3.84, 23.259], [1.111, 3.824, 19.648], [8.573, 8.061, 14.278], [4.144, 5.857, 17.367], [8.86, 2.175, 20.561], [6.146, 9.089, 22.966], [7.771, 3.955, 20.277], [5.28, 4.355, 16.741], [3.622, 9.088, 22.773], [3.659, 3.84, 24.728], [8.868, 5.589, 22.774], [2.367, 5.589, 24.358], [3.264, 9.107, 20.644], [4.512, 8.874, 19.074], [8.891, 9.196, 20.716], [2.367, 9.089, 24.357], [1.392, 7.037, 18.602], [8.91, 0.343, 24.72], [8.908, 7.34, 24.732], [7.616, 9.088, 24.354], [4.503, 8.546, 12.923], [10.284, 0.34, 23.253], [6.468, 3.839, 24.78], [3.618, 5.589, 22.772], [7.618, 2.091, 24.35], [3.658, 7.339, 24.727], [5.034, 0.341, 23.256], [6.471, 0.342, 24.78], [1.218, 3.838, 24.786], [3.639, 5.444, 20.709], [7.616, 5.589, 24.357], [1.062, 2.172, 16.394], [3.766, 1.999, 20.608], [1.221, 0.341, 24.78], [1.218, 7.342, 24.79], [6.468, 7.341, 24.782], [4.878, 7.268, 21.114], [2.347, 3.856, 21.111], [7.53, 7.7, 20.608], [5.03, 3.84, 23.254], [8.87, 9.086, 22.772], [4.841, 3.776, 21.138], [5.995, 9.46, 15.28], [0.896, 2.092, 22.966], [5.031, 7.338, 23.256], [0.978, 4.605, 14.907], [6.443, 0.909, 14.5], [2.299, 0.408, 20.562], [2.478, 2.358, 18.926], [3.396, 1.787, 16.307], [9.398, 9.487, 18.795], [7.391, 5.794, 13.787], [2.414, 7.118, 20.48], [1.088, 0.478, 18.688], [6.919, 4.029, 18.207], [7.458, 0.418, 20.535], [9.159, 6.636, 13.181], [7.643, 6.021, 18.777], [1.733, 8.982, 19.053], [7.494, 1.702, 10.711], [9.371, 8.974, 16.921], [6.358, 7.937, 13.726], [5.28, 1.152, 16.218], [0.263, 3.884, 16.603], [2.429, 3.018, 13.262], [10.004, 7.471, 21.092], [5.414, 7.466, 17.207], [4.676, 0.235, 21.196], [3.167, 0.14, 17.22], [7.545, 2.571, 13.626], [9.198, 0.806, 12.472], [6.28, 4.192, 12.617], [0.0, 5.549, 19.255]]}, "structure_after_r2SCAN": {"cell_angstrom": [10.5, 10.5, 30.0], "elements": "Si Si O O Si O O Si O Si Si Si O O O O Si Si O O O O Si O O O O O Si O Si O O O O O Si O Si O Si O O O O O O O O O Si O Si Si Si Si O Si O O O O O Si Si O O O O O O Si O Hf O Hf O O O O O O O O O Hf O Hf Hf O O O O O O Hf Hf O Hf Hf O O O O O O Hf Hf O Hf Hf Hf O O Hf O Hf O O Hf O Hf O O Hf Hf O Hf O O O O O O Hf O O O O Hf O Hf O O Te O O O Ce Ce O Te O O O Te Ce O Te O O O O O O O Ce O", "tags": "011000010001101000101101010110100101011010111000000101110001111011010101222121111121211212211212111121122221112122212222222212112221112211221111111111111111111111111111", "positions_angstrom": [[4.136, 7.156, 6.41], [7.963, 0.432, 11.568], [0.784, 10.386, 16.479], [8.192, 3.64, 8.728], [0.783, 10.255, 6.062], [3.46, 0.611, 9.094], [5.888, 6.121, 8.628], [4.08, 7.309, 12.104], [10.328, 5.417, 8.007], [1.398, 2.364, 6.555], [1.23, 7.497, 5.981], [7.13, 1.166, 19.042], [8.304, 9.593, 10.722], [1.045, 3.868, 6.131], [2.708, 2.8, 10.142], [9.166, 0.664, 8.927], [3.33, 0.616, 7.486], [4.938, 7.411, 9.025], [8.053, 4.291, 11.279], [4.761, 0.127, 6.947], [3.25, 1.071, 14.614], [10.48, 2.773, 13.646], [5.347, 4.935, 7.606], [3.266, 0.937, 11.859], [4.253, 4.158, 8.515], [5.52, 6.003, 18.935], [7.31, 9.97, 7.163], [1.141, 6.431, 10.039], [9.021, 8.158, 10.814], [4.71, 5.647, 6.29], [8.395, 3.109, 10.246], [0.608, 2.029, 7.936], [0.932, 1.259, 5.426], [1.116, 0.709, 10.196], [3.703, 7.352, 7.968], [3.209, 5.162, 10.75], [5.804, 9.42, 7.231], [5.128, 2.284, 13.419], [9.151, 1.867, 13.687], [8.168, 1.87, 6.781], [10.497, 1.518, 9.342], [9.794, 10.191, 6.658], [6.842, 10.49, 12.681], [5.05, 6.202, 12.809], [2.495, 7.016, 12.271], [0.265, 6.257, 5.537], [1.03, 7.616, 7.61], [5.348, 8.243, 6.163], [2.071, 10.156, 7.08], [5.714, 8.797, 8.735], [7.937, 3.423, 7.154], [9.982, 2.723, 10.285], [8.584, 0.428, 7.405], [2.657, 1.207, 10.364], [3.899, 3.891, 10.062], [1.886, 5.855, 11.315], [6.418, 3.913, 6.978], [10.377, 4.962, 6.444], [2.784, 7.264, 5.553], [4.482, 7.488, 10.546], [10.206, 7.955, 11.912], [5.219, 3.579, 10.91], [5.841, 2.179, 18.997], [0.256, 6.779, 8.775], [3.573, 1.826, 13.194], [7.926, 7.191, 11.654], [2.973, 2.084, 6.857], [9.472, 7.626, 9.348], [0.846, 8.879, 5.21], [0.936, 4.851, 12.176], [8.918, 4.305, 6.2], [1.17, 3.831, 13.42], [4.211, 0.7, 24.502], [10.831, 7.698, 23.039], [6.697, 2.449, 22.739], [9.36, 6.11, 20.283], [6.695, 5.948, 22.746], [9.264, 3.928, 16.342], [3.057, 7.49, 16.902], [10.619, 4.193, 20.942], [6.934, 10.345, 18.087], [8.261, 2.233, 18.492], [1.446, 9.447, 22.746], [8.603, 0.972, 14.934], [1.444, 5.949, 22.752], [5.299, 9.87, 17.033], [10.71, 7.74, 17.204], [2.918, 2.449, 24.131], [6.49, 7.779, 19.191], [9.46, 4.197, 24.507], [9.42, 2.454, 22.543], [3.046, 5.543, 18.573], [10.55, 0.751, 20.835], [4.173, 2.456, 22.547], [10.794, 2.714, 18.899], [10.831, 4.198, 23.036], [1.627, 4.188, 19.452], [8.641, 8.18, 14.175], [4.562, 6.228, 17.191], [9.369, 2.511, 20.364], [6.696, 9.448, 22.744], [8.269, 4.264, 20.122], [5.672, 4.679, 16.611], [4.172, 9.446, 22.55], [4.209, 4.198, 24.505], [9.418, 5.947, 22.55], [2.917, 5.947, 24.136], [3.691, 9.495, 20.488], [4.852, 9.143, 18.898], [9.412, 9.526, 20.505], [2.917, 9.447, 24.134], [1.835, 7.408, 18.48], [9.46, 0.701, 24.497], [9.458, 7.698, 24.509], [8.166, 9.447, 24.132], [4.553, 8.638, 12.903], [10.834, 0.699, 23.03], [7.018, 4.197, 24.557], [4.168, 5.947, 22.549], [8.168, 2.449, 24.127], [4.208, 7.697, 24.504], [5.584, 0.699, 23.032], [7.021, 0.7, 24.557], [1.768, 4.197, 24.563], [4.144, 5.816, 20.512], [8.166, 5.947, 24.134], [1.431, 2.405, 16.288], [4.272, 2.374, 20.391], [1.771, 0.699, 24.557], [1.768, 7.7, 24.566], [7.018, 7.699, 24.559], [5.434, 7.598, 20.909], [2.88, 4.184, 20.902], [8.062, 8.05, 20.349], [5.58, 4.198, 23.032], [9.42, 9.444, 22.549], [5.38, 4.149, 20.888], [6.138, 9.682, 15.144], [1.446, 2.45, 22.744], [5.581, 7.696, 23.033], [1.155, 4.748, 14.78], [6.609, 1.092, 14.429], [2.794, 0.831, 20.359], [3.0, 2.751, 18.658], [3.64, 2.109, 16.244], [9.768, 9.922, 18.555], [7.456, 5.892, 13.79], [2.914, 7.467, 20.335], [1.464, 0.807, 18.546], [7.24, 4.281, 18.144], [7.952, 0.735, 20.401], [9.193, 6.691, 13.161], [8.059, 6.283, 18.618], [2.05, 9.333, 19.04], [7.534, 1.75, 10.687], [9.825, 9.309, 16.729], [6.452, 8.128, 13.656], [5.562, 1.424, 16.158], [0.568, 4.097, 16.524], [2.62, 3.156, 13.185], [10.527, 7.815, 20.849], [5.868, 7.798, 17.038], [5.187, 0.591, 20.944], [3.482, 0.476, 17.187], [7.734, 2.72, 13.549], [9.294, 0.886, 12.392], [6.354, 4.31, 12.58], [0.469, 5.881, 19.07]]}, "run_times": ["melt and quench of 2 cells with the learned potential PET-MAD, 64 runs (168 atoms): 3,313 to 7,117 s each on 4 vCPUs (AMD EPYC).", "r²SCAN relaxation, 127 runs (168 atoms): 425 to 18,325 s each on 16 vCPUs (AMD EPYC, Intel Xeon).", "HSE06 single point, 4 runs (168 atoms): 764 to 3,109 s each on 16 vCPUs (AMD EPYC, Intel Xeon)."]}